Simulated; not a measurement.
{"formula": "C24H22Cl6N6O4Zn", "space_group": "C2", "property": "relaxed structure and formation energy", "method": {"name": "r²SCAN+rVV10", "program": "dft", "known_error": "On molecular and organic crystals with hydrogen in our tests, none with a Hubbard U, it put 14 formation energies 0.1 eV per atom below their measured enthalpies, and made volumes 5% too small, on average. Its competing phases and elements may have used any of our builds. Put on one zero, their energies agreed within 0.13 meV per atom in nine of ten, but about one magnetic run in fifty ended in another state."}, "notes": ["The hull is built from a list of measured and predicted phases of these elements, in the same method. Most of those were relaxed by a learned potential and then loosely by DFT, which in a few left the potential's cell as it was.", "The formation energy leaves out zero-point energy, which matters with so much hydrogen.", "The cohesive energy is relative to free atoms, and not to free molecules.", "An organic compound can lie far above the hull and still keep, since its bonds change only over high barriers.", "The groups are judged by their atoms' distances, and leave out bonds to metals.", "A label such as C1 counts that element's sites, in the structure's order.", "The formation energy is relative to hcp Zn, graphite, O₂ molecules, N₂ molecules, H₂ molecules and Cl₂ molecules.", "Our list of phases has no other structure of this formula, so none was compared.", "In a crystal of molecules, the gap in r²SCAN+rVV10 was typically 35 to 45% narrower than by G₀W₀ in our tests."], "structure": {"cell": {"a": 16.583, "b": 5.418, "c": 16.258, "beta": 105.28}, "sites": [["Zn", "2a", 0, 0.0062, 0], ["C", "4c", 0.0441, 0.4771, 0.709], ["C", "4c", 0.0857, 0.7276, 0.7125], ["C", "4c", 0.1261, 0.4311, 0.0039], ["C", "4c", 0.133, 0.1432, 0.9174], ["C", "4c", 0.1371, 0.0324, 0.3481], ["C", "4c", 0.1567, 0.8424, 0.4069], ["C", "4c", 0.1876, 0.4488, 0.7652], ["C", "4c", 0.1877, 0.0725, 0.2935], ["C", "4c", 0.2262, 0.6941, 0.4133], ["C", "4c", 0.224, 0.2398, 0.6414], ["C", "4c", 0.2358, 0.3398, 0.8514], ["C", "4c", 0.2415, 0.4276, 0.7023], ["O", "4c", 0.1133, 0.3097, 0.7349], ["O", "4c", 0.1626, 0.6921, 0.7764], ["N", "4c", 0.0946, 0.2042, 0.9769], ["N", "4c", 0.1806, 0.5121, 0.9645], ["N", "4c", 0.184, 0.3261, 0.9097], ["H", "4c", 0.0055, 0.4643, 0.7539], ["H", "4c", 0.0079, 0.4289, 0.6446], ["H", "4c", 0.0516, 0.8758, 0.7334], ["H", "4c", 0.0829, 0.1473, 0.3437], ["H", "4c", 0.0982, 0.7754, 0.6515], ["H", "4c", 0.1064, 0.5366, 0.0515], ["H", "4c", 0.1264, -0.0277, 0.8822], ["H", "4c", 0.1699, 0.1247, 0.638], ["H", "4c", 0.2089, 0.9496, 0.12], ["H", "4c", 0.2404, 0.5458, 0.4594], ["H", "4c", 0.2454, 0.6529, 0.1599], ["Cl", "4c", 0.0345, 0.7923, 0.1237], ["Cl", "4c", 0.0933, 0.7937, 0.4754], ["Cl", "4c", 0.1567, 0.3086, 0.2204]], "relaxed_in": "r²SCAN+rVV10", "before_relaxation": {"source": "a measured one from the Crystallography Open Database", "space_group": "C2", "cell": {"a": 16.662, "b": 5.58, "c": 16.295, "beta": 103.96}, "sites": [["Zn", "2a", 0, 0, 0], ["C", "4c", 0.0497, 0.4805, 0.711], ["C", "4c", 0.0886, 0.7209, 0.717], ["C", "4c", 0.1227, 0.4141, 0.0015], ["C", "4c", 0.1324, 0.1466, 0.9163], ["C", "4c", 0.1386, 0.0292, 0.3504], ["C", "4c", 0.157, 0.8503, 0.4066], ["C", "4c", 0.1883, 0.448, 0.7655], ["C", "4c", 0.1887, 0.0675, 0.295], ["C", "4c", 0.2238, 0.7048, 0.4123], ["C", "4c", 0.2266, 0.2462, 0.6434], ["C", "4c", 0.2344, 0.3398, 0.8497], ["C", "4c", 0.2428, 0.4278, 0.7029], ["O", "4c", 0.1152, 0.316, 0.7363], ["O", "4c", 0.1644, 0.6833, 0.7768], ["N", "4c", 0.0928, 0.1988, 0.975], ["N", "4c", 0.1775, 0.4983, 0.964], ["N", "4c", 0.182, 0.322, 0.9089], ["H", "4c", 0.012, 0.4701, 0.7478], ["H", "4c", 0.0191, 0.4482, 0.6534], ["H", "4c", 0.0551, 0.8397, 0.7367], ["H", "4c", 0.0929, 0.1264, 0.3486], ["H", "4c", 0.0975, 0.7714, 0.6629], ["H", "4c", 0.1058, 0.4981, 0.0436], ["H", "4c", 0.126, 0.0058, 0.8849], ["H", "4c", 0.1809, 0.1484, 0.6407], ["H", "4c", 0.2179, 0.9385, 0.1258], ["H", "4c", 0.2357, 0.5823, 0.4521], ["H", "4c", 0.2458, 0.6814, 0.1601], ["Cl", "4c", 0.0372, 0.7957, 0.1216], ["Cl", "4c", 0.0935, 0.8013, 0.4755], ["Cl", "4c", 0.1591, 0.2985, 0.2233]]}}, "values": {"formation_energy_eV_per_atom": -0.205, "energy_above_hull_meV_per_atom": 336, "cohesive_energy_eV_per_atom": 4.75, "band_gap_eV": 4.34, "gap_is_direct": false, "least_direct_gap_eV": 4.37, "density_g_per_cm3": 1.74, "volume_Å3_per_atom": 11.18, "magnetic_order": "none", "covalent_groups_of_non_metals_per_formula_unit": {"C12H11Cl2N3O2": 2}, "dimensions_of_bonding": 0, "is_polar": true, "nearest_neighbours_Å": {"C–H": 1.08, "C–N": 1.31, "C–C": 1.38, "C–O": 1.41, "C–Cl": 1.73, "Zn–N": 2.02, "Zn–Cl": 2.26}, "neighbours": {"Zn": "2 N at 2.02 Å (116° apart) and 2 Cl at 2.26 Å [ZnN₂Cl₂ tetrahedron, angles 98 to 118°]", "C1 and C2": "2 H at 1.09 to 1.10 Å (110 to 111° apart), 1 O at 1.43 to 1.44 Å and 1 C at 1.52 Å (O–C–C 102 to 104°)", "C3 and C4": "1 H at 1.08 Å and 2 N at 1.31 to 1.36 Å (N–C–N 109 to 114°)", "C5, C9 and C10": "1 H at 1.08 Å and 2 C at 1.38 to 1.40 Å (C–C–C 118 to 122°)", "C6 and C8": "2 C at 1.38 to 1.40 Å (121 to 122° apart) and 1 Cl at 1.73 to 1.74 Å", "C7": "2 O at 1.41 and 1.42 Å and 2 C at 1.53 and 1.54 Å", "C11": "2 H at 1.09 Å (109° apart), 1 N at 1.44 Å and 1 C at 1.54 Å (N–C–C 111°)", "C12": "3 C (2 at 1.40 and 1 at 1.53 Å)", "O1 and O2": "2 C at 1.41 to 1.44 Å (106 to 109° apart)", "N1": "2 C at 1.33 and 1.36 Å (104° apart) and 1 Zn at 2.02 Å", "N2": "1 C at 1.31 Å and 1 N at 1.36 Å (C–N–N 103°)", "N3": "2 C at 1.33 and 1.44 Å and 1 N at 1.36 Å", "H1, H2, H3, H4, H5, H6, H7, H8, H9, H10 and H11": "1 C at 1.08 to 1.10 Å", "Cl1": "1 Zn at 2.26 Å", "Cl2 and Cl3": "1 C at 1.73 to 1.74 Å"}, "lowest_mixture_of_other_formulas": [{"formula": "NH4Cl", "space_group": "P-43m", "share_of_atoms": 0.524, "formation_energy_eV_per_atom": -0.706, "structure_is_from": "the Materials Project"}, {"formula": "C", "share_of_atoms": 0.355}, {"formula": "ZnCO3", "space_group": "R-3c", "share_of_atoms": 0.059, "formation_energy_eV_per_atom": -1.623, "structure_is_from": "the Materials Project"}, {"formula": "CO2", "space_group": "Pa-3", "share_of_atoms": 0.042, "formation_energy_eV_per_atom": -1.384, "structure_is_from": "the Materials Project"}, {"formula": "ZnCl2", "space_group": "P4_2/nmc", "share_of_atoms": 0.012, "formation_energy_eV_per_atom": -1.424, "structure_is_from": "the Materials Project"}, {"formula": "N2", "space_group": "P4_2/mnm", "share_of_atoms": 0.008, "formation_energy_eV_per_atom": -0.047, "structure_is_from": "the Materials Project"}], "energy_above_that_mixture_meV_per_atom": 336}, "measured": ["Measured at 298 K: a = 16.662 Å, b = 5.580 Å, c = 16.295 Å and β = 103.96° (Xie et al., Acta Crystallographica E, 2006; COD 2211161). The relaxed volume is 4.2% smaller. In the measured cell, the relaxed fractional coordinates put every atom but H within 0.11 Å of its measured place, and every H within 0.25 Å. A measured place of H is often rough, above all where it was found with X-rays, which hardly see H and put it too near the atom that it is bonded to. One C atom's 2 nearest C in the measured crystal lie at a mean of 1.35 Å, and in the relaxed one the same atoms lie at a mean of 1.39 Å. Either the calculation or the measurement may be at fault, since published coordinates are often much less sure than the cell."], "notes_on_the_results": {"notes": ["DFT reaches this structure both by itself and after a learned potential has taken the relaxation's first steps. No distortion of lower symmetry was looked for, except any that an order of spins or orbitals brings, so the crystal may be unstable against one.", "The strongest bonds, judged by their lengths, form separate ZnC₂₄O₄N₆H₂₂Cl₆ groups, and the shortest contact between those is H–H at 2.19 Å. Between atoms other than H it is N–N at 3.11 Å.", "No moments survive from a start with parallel spins.", "The band gap is indirect, from a point near k = (0.5, 0.33, 0) to Γ. The least direct gap lies at a point near k = (1, 0.39, 0). Here k is in the reciprocal axes of the conventional cell."]}, "run_times": {"relaxation_and_ground_state": ["The learned potential PET-MAD, first guess at the structure, which DFT may not use (63 atoms): 45 s on 4 vCPUs (AMD EPYC).", "r²SCAN+rVV10 single point, 2 runs (63 atoms, 16 k-points, spin-polarised): 26 to 27 s each on 16 vCPUs (Intel Xeon).", "r²SCAN+rVV10 relaxation, 3 runs (63 atoms): from 38 s (16 k-points, 14 steps) to 59 s (15 k-points, 12 steps) on 16 vCPUs, summing to 2.5 min.", "r²SCAN+rVV10 single point with band energies, 2 runs (63 atoms, 25 k-points): 22 s (bands at 34 k-points) and 29 s (bands at 50 k-points) on 16 vCPUs (AMD EPYC).", "Together these used 70 vCPU-minutes."]}}